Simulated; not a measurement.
{"formula": "C15H12AgN3O3S", "space_group": "P-1", "property": "Bader charges", "method": {"name": "r²SCAN+rVV10, with Bader's analysis of the density", "program": "our DFT code", "known_error": "In our tests on over 100 crystals, our DFT code's and VASP's mean charges of an element differed by 0.01 e in the median, and by about 0.3 e at most, in perchlorates, where our DFT code's match a calculation with all the electrons."}, "notes": ["Sites are numbered by element in the order of the structure's list, and are given only where an element's atoms differ by 0.05 e or more.", "A Bader charge is not an oxidation state: in a salt it's usually smaller, and in an alloy it also counts how the atoms share the space.", "Our own script averages the atoms' charges, and gives any maximum of the density on a bond between two like atoms of a non-metal or metalloid to those atoms.", "The remaining notes are on the crystal's structure and ground state.", "r²SCAN+rVV10 puts Cu's and Ag's filled d levels too high, so such a compound's gap is typically 0.6 to 1.1 eV too narrow, and can close."], "structure": {"cell": {"a": 9.659, "b": 9.411, "c": 10.021, "alpha": 115.45, "beta": 112.41, "gamma": 98.56}, "sites": [["Ag", "2i", 0.1389, 0.1718, 0.2677], ["C", "2i", 0.0324, 0.5916, 0.7895], ["C", "2i", 0.1166, 0.4852, 0.7704], ["C", "2i", 0.1291, 0.7108, 0.6696], ["C", "2i", 0.2125, 0.4924, 0.6962], ["C", "2i", 0.22, 0.6111, 0.6478], ["C", "2i", 0.2299, 0.7614, 0.2791], ["C", "2i", 0.2616, 0.8844, 0.4367], ["C", "2i", 0.3247, 0.662, 0.2655], ["C", "2i", 0.3374, 0.0188, 0.1347], ["C", "2i", 0.3952, 0.9175, 0.5852], ["C", "2i", 0.4293, 0.0409, 0.7492], ["C", "2i", 0.4381, 0.9294, 0.1106], ["C", "2i", 0.4544, 0.4284, 0.6178], ["C", "2i", 0.4552, 0.6883, 0.4073], ["C", "2i", 0.4984, 0.8242, 0.5714], ["O", "2i", 0.0537, 0.1433, 0.9606], ["O", "2i", 0.0778, 0.0543, 0.7342], ["O", "2i", 0.2698, 0.2756, 0.9757], ["N", "2i", 0.036, 0.7026, 0.7388], ["N", "2i", 0.1352, 0.1587, 0.8903], ["N", "2i", 0.3657, 0.1369, 0.2863], ["H", "2i", 0.0423, 0.4098, 0.1529], ["H", "2i", 0.1087, 0.3965, 0.8114], ["H", "2i", 0.1293, 0.8013, 0.63], ["H", "2i", 0.1306, 0.7399, 0.1649], ["H", "2i", 0.1853, 0.9575, 0.4494], ["H", "2i", 0.2272, 0.9911, 0.0262], ["H", "2i", 0.2916, 0.6244, 0.5901], ["H", "2i", 0.2952, 0.5596, 0.1412], ["H", "2i", 0.3496, 0.1092, 0.7625], ["H", "2i", 0.3915, 0.432, 0.5035], ["H", "2i", 0.4087, 0.8368, -0.0173], ["H", "2i", 0.4629, 0.4443, 0.2727], ["S", "2i", 0.3073, 0.3478, 0.6651]], "relaxed_in": "r²SCAN+rVV10", "starting_structure": "a measured one from the Crystallography Open Database"}, "values": {"mean_charges_e": {"Ag": 0.65, "C": 0.1, "O": -0.58, "N": -0.58, "H": 0.09, "S": 0.17}, "charges_of_unlike_sites_e": {"C1": 0.52, "C2": 0.0, "C3": 0.53, "C4": -0.2, "C5": -0.01, "C6": -0.03, "C7": -0.04, "C8": -0.04, "C9": 0.57, "C10": -0.02, "C11": -0.04, "C12": -0.02, "C13": -0.11, "C14": -0.02, "C15": 0.47, "N1": -1.31, "N2": 0.86, "N3": -1.3, "H1": 0.09, "H2": 0.09, "H3": 0.11, "H4": 0.07, "H5": 0.1, "H6": 0.1, "H7": 0.07, "H8": 0.09, "H9": 0.13, "H10": 0.05, "H11": 0.08, "H12": 0.11}, "mean_basin_volumes_Å3": {"Ag": 20.5, "C": 10.2, "O": 15.8, "N": 10.4, "H": 5.8, "S": 24.6}}, "ground_state": {"method": "r²SCAN+rVV10", "program": "our DFT code", "energy_above_hull_meV_per_atom": 347, "magnetic_order": "none"}, "notes_on_the_results": {"notes": ["The remaining notes are on the crystal's structure and ground state.", "Its volume ends 6% smaller than in the measured structure from which it began. The calculation leaves out thermal and zero-point expansion."]}, "run_times": {"this_property": ["Our DFT code, r²SCAN+rVV10 single point with Bader charges (70 atoms, 4×4×4 k-mesh): 62 s on 16 vCPUs (Intel Xeon)."]}}